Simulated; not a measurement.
{"formula": "CoCrO4", "space_group": "Cmcm", "property": "vacancy", "of": {"defect": "Cr vacancy", "charge": 0}, "method": {"name": "r²SCAN+U (U = 2.3 eV on Co and 1 eV on Cr) supercell, relaxed in a fixed cell", "program": "dft", "known_error": ""}, "notes": ["It is in an antiferromagnetic supercell of 96 atoms that repeats every 11.2 Å.", "With a U, the energy of elemental Cr has a shift that is fitted to measured formation enthalpies.", "In the compound the chemical potential of Cr is at most its element's, and wherever it is lower, the vacancy costs less by as much.", "Only the neutral defect was calculated, though in a crystal with a gap a charged one may cost less.", "The remaining notes are on the crystal's structure and ground state.", "In our tests on oxides, the gap in r²SCAN with a U missed measured ones by 0.5 eV on average, and was about as often too wide as too narrow.", "r²SCAN+U can choose the wrong magnetic order, or give one to a crystal that really has none."], "caution": "Some of these results are doubtful; see the notes after them.", "structure": {"cell": {"a": 5.504, "b": 8.242, "c": 6.291}, "sites": [["Co", "4a", 0, 0, 0], ["Cr", "4c", 0, 0.359, 0.25], ["O", "8f", 0, 0.2455, 0.0418], ["O", "8g", 0.2527, 0.4753, 0.25]], "relaxed_in": "r²SCAN+U (U = 2.3 eV on Co and 1 eV on Cr)", "starting_structure": "a measured one from the Crystallography Open Database"}, "values": {"formation_energy_with_its_atom_put_in_its_element_eV": 9.11, "element_as": "Cr's fitted energy", "change_of_net_moment_muB": 2.0}, "ground_state": {"method": "r²SCAN+U", "program": "dft", "energy_above_hull_meV_per_atom": 0, "magnetic_order": "antiferromagnetic"}, "notes_on_the_results": {"notes": ["Those differ slightly, which adds to the error of any difference between the runs, and can by itself fail a check.", "Relaxing moves the nearest atoms: 4 O by between 0.74 Å inwards and 0.27 Å outwards. That counts only the distance from the site, and the whole move is up to 1.60 Å. The distances that shorten by 0.4 Å or more, to under 3.6 Å, are 1 O–O from 2.62 to 1.30 Å, 1 O–O from 2.69 to 1.41 Å, 2 Co–O from 3.50 to 2.96 Å, 1 Co–O from 4.50 to 2.97 Å, 1 O–O from 2.69 to 2.25 Å and 1 O–O from 4.18 to 2.79 Å.", "The crystal's gap in r²SCAN+U is 1.77 eV, and the vacancy leaves no level deep in it, and no free electrons or holes. Its filled levels lie up to about 0.2 eV above the valence band.", "If Cr's charge in the crystal is +6, as was assumed, its vacancy leaves six holes. A U can hold them on single atoms, so relaxations were started with them on chosen atoms, and with none chosen. In the lowest, no single atom with a U takes up much of them. Of the three starts, one ended in that state. The start on 6 Co at 3.4 Å ended with them on no single atom with a U, 1.47 eV higher. The start on 5 Co at 3.4 Å and 1 Co at 5.5 Å ended with them on no single atom with a U, 1.49 eV higher. No start put a lone hole on a single anion. Other placements may be lower.", "A learned potential (PET-OMat) gave DFT its first guess. It also pushed the atoms around this vacancy to look for other minima, and the lowest that it reached in that way led DFT to a higher form. Four further starting structures for DFT had a new bond between two of the vacancy's anions, or one anion moved into the empty site. One of the first kind gave the lowest form. Also relaxed: the same site from its first guess, 0.10 eV higher (its largest move is O's 1.13 Å and its shortest new contact is O–O at 1.21 Å); the same site from a pushed guess, 0.42 eV higher (its largest move is O's 1.58 Å, its shortest new contact is O–O at 1.30 Å and its highest filled level lies about 1.3 eV above the valence band); the same site from a starting structure with an anion in the empty site, 0.67 eV higher (its largest move is O's 1.65 Å, its shortest new contact is O–O at 1.34 Å and its highest filled level lies about 0.5 eV above the valence band)."]}, "run_times": {"this_property": ["The learned potential PET-OMat, relaxations of a supercell with a vacancy (95 atoms, 1 defect position): 2.6 min on 16 vCPUs (AMD EPYC).", "r²SCAN+U relaxation in a fixed cell, 18 runs (9 k-points, spin-polarised): from 3.7 min (96 atoms, 5 steps) to 25 min (95 atoms, 20 steps) on 16 vCPUs (AMD EPYC), summing to 3.2 h.", "r²SCAN+U single point (24 atoms, 36 k-points, spin-polarised): 27 s on 4 vCPUs (AMD EPYC).", "r²SCAN+U single point, 3 runs (spin-polarised): from 13 s (24 atoms, 64 k-points) to 2.1 min (95 atoms, 16 k-points) on 16 vCPUs (AMD EPYC), summing to 4.3 min.", "r²SCAN+U relaxation in a fixed cell, with its SCF unconverged (95 atoms, 9 k-points, spin-polarised): 28 min on 16 vCPUs (AMD EPYC).", "r²SCAN+U relaxation in a fixed cell (95 atoms, 9 k-points, spin-polarised, 13 steps): 3.0 h on 32 vCPUs (AMD EPYC).", "Together these used 158 vCPU-hours.", "Its runs, timed or not, include those on the perfect crystal, but not any shared ones behind its element's energy."]}}